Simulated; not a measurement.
{"formula": "TiCrAs", "space_group": "P-62m", "property": "orbital make-up of the electronic states", "method": {"name": "r²SCAN, with Löwdin's projections of the states", "program": "our DFT code", "known_error": "In our tests on 61 crystals, our DFT code and VASP agreed within 0.05 eV on a centre and 1 point on a share nine times in ten, but another choice of orbitals often changes a share by 10 to 60% of itself, and typically moves a centre by 0.1 eV, or by 0.3 for an early metal's d and 0.7 for a metal's p."}, "notes": ["Our DFT code projects the states on free atoms' orbitals, made orthogonal by Löwdin's method, and our own script averages over energy, so counts and shares are approximate.", "A shell's centre is the mean energy of the middle 80% of its filled states, over all its element's atoms, and its marks are the means around their 10% and 90% points. Its count includes its share of the bonds, so a formally empty shell has one too.", "Energies are from the Fermi level, and states are counted down to −17 eV. A shell may have gaps between its marks, so its centre is a mean and needn't be a level. Weight in a distant band can pull a mark far out, and the centre too.", "Densities of states are of both spins, and are converged to about 5%, except beside narrow peaks and in dips. Those at the Fermi level are averaged over about 0.1 eV, so beside a steep edge they take in its tail.", "The rest of the states lies in shells that aren't named, such as most elements' outer s, or in no orbital, as between the atoms. Most metals' empty p shells aren't projected on, so their neighbours' counts and shares take in part of that weight.", "The remaining notes are on the crystal's structure and ground state.", "r²SCAN puts the magnetic metals Cr, Fe and Co too low in energy beside many of their compounds, so one that has been made can seem unstable, most of all where that element is among its competing phases.", "r²SCAN can give a metal moments that are too large, or that the real one lacks, and can choose the wrong order.", "r²SCAN's large moments on Cr made several metals' volumes over 5% too large in our tests."], "values": {"filled_shells": {"Ti 3d": {"electrons_per_atom": 3.0, "centre_eV": -2.13, "lower_mark_eV": -5.6, "upper_mark_eV": -0.5}, "Cr 3d": {"electrons_per_atom": 5.2, "centre_eV": -2.32, "lower_mark_eV": -5.2, "upper_mark_eV": -0.8}, "As 4s": {"electrons_per_atom": 1.5, "centre_eV": -12.63, "lower_mark_eV": -13.3, "upper_mark_eV": -10.3}, "As 4p": {"electrons_per_atom": 3.9, "centre_eV": -4.83, "lower_mark_eV": -6.5, "upper_mark_eV": -2.8}}, "states_at_the_fermi_level_per_eV_per_atom": 0.68, "mean_states_per_eV_per_atom_in_ranges_from_the_fermi_level": {"−1.5 to 0 eV": 0.65, "−0.3 to 0 eV": 0.51, "0 to 0.3 eV": 0.74, "0 to 1.5 eV": 1.03}, "shares_at_the_fermi_level_percent": {"Cr 3d": 46, "Ti 3d": 42, "As 4p": 6, "As 4s": 1, "the rest": 5}, "states_at_the_fermi_level_per_eV_per_atom_of_its_element": {"Ti 3d": 0.85, "Cr 3d": 0.94, "As 4s": 0.028, "As 4p": 0.12}}, "structure": {"cell": {"a": 6.491, "c": 3.683}, "sites": [["Ti", "3f", 0.415, 0, 0], ["Cr", "3g", 0.7517, 0, 0.5], ["As", "1a", 0, 0, 0], ["As", "2d", "1/3", "2/3", 0.5]], "relaxed_in": "r²SCAN", "starting_structure": "a calculated one from the Materials Project"}, "ground_state": {"method": "r²SCAN", "program": "our DFT code", "energy_above_hull_meV_per_atom": 82, "magnetic_order": "ferrimagnetic"}, "notes_on_the_results": {"notes": ["Within 1.5 eV of the Fermi level the density of states, per eV and atom and averaged over about 0.1 eV, is highest (1.49) at +1.30 eV. Within 1.5 eV of the Fermi level it is lowest (0.37) at −0.50 eV."]}, "run_times": {"this_property": ["Our DFT code, r²SCAN single point with density of states (9 atoms, 490 k-points, 2,592-point k-mesh for the density of states, spin-polarised): 52 s on 16 vCPUs (AMD EPYC)."]}}